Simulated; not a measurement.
{"formula": "MgCuP", "space_group": "Pnma", "property": "point defect", "of": {"defect": "C on P's site"}, "method": {"name": "r²SCAN supercell at one k-point, searched from several starting structures in PBEsol, corrected for its size, and set against HSE06's band edges", "program": "VASP 6.6.1, with our DFT code for the band edges and the permittivity, and pydefect 0.10.1 for the correction", "known_error": "Twenty-four acceptors' levels were 0.26 eV from measured ones on average, and mostly too deep; formation energies were 0.5 eV off for Schottky and Frenkel pairs, nearly all in halides, and a like calculation of neutral oxygen vacancies was 0.8 eV off."}, "notes": ["Charges from +1 to −1 were calculated, in a supercell of 48 atoms whose images lie 9.6 Å apart. There, at one mean-value k-point, away from Γ, VASP relaxed six defect structures with PBEsol, and then, with r²SCAN, the best at each charge that the defect held. A relaxation stops, often at its first step in the second functional, once it is predicted to gain under 4 meV more in the first or 8 meV in the second, and that gain is counted. One that runs out of steps may have up to 50 meV left. The size correction (after Kumagai and Oba) uses a static permittivity of 20 to 23 by axis.", "Aligned by the mean electrostatic potential, HSE06's valence-band top lies 0.41 eV below r²SCAN's, and its conduction-band bottom 0.12 eV below r²SCAN's, whose gap is 0.21 eV with the supercell's settings. Unless it is said below, a deep level stays put while those edges move, so its depth changes by that edge's shift.", "Only the nearest neighbours are listed, so longer bonds may be left out."], "caution": "The crystal's structure or ground state is in some doubt; see the notes after the results.", "values": {"host_band_gap_eV": 0.49, "stable_charges": [0, -1], "transition_levels": [{"charges": "0/-1", "above_valence_band_eV": 0.01, "below_conduction_band_eV": 0.48, "kind": "shallow acceptor"}], "formation_energy_with_fermi_level_at_valence_band_top_eV": {"0": 3.15, "-1": 3.17}, "formation_energy_with_fermi_level_in_mid_gap_eV": 2.92, "growth_for_these_energies": {"favours_the_defect": "most", "chemical_potentials_from_elements_at_0_K_eV": {"C": 0.0, "P": -0.48}, "in_equilibrium_with": ["elemental C", "elemental Cu", "solid Mg₃P₂ from the Materials Project"]}}, "structure": {"cell": {"a": 6.494, "b": 3.824, "c": 7.089}, "sites": [["Mg", "4c", 0.0311, 0.25, 0.1802], ["Cu", "4c", 0.1253, 0.25, 0.5615], ["P", "4c", 0.2537, 0.25, 0.8785]], "relaxed_in": "r²SCAN", "starting_structure": "a calculated one from the Materials Project"}, "ground_state": {"method": "r²SCAN", "program": "our DFT code", "energy_above_hull_meV_per_atom": 0, "magnetic_order": "none"}, "notes_on_the_results": {"notes": ["The level (0/−1) is shallow: no deeper state of its hole was found by a search that began in PBEsol, and a hydrogen-like model with a calculated band mass of 0.4 free-electron masses binds it by roughly 0.012 eV.", "At a charge of −1, it has 4 Cu at 2.23 to 2.43 Å and 5 Mg at 2.37 to 2.60 Å, where P had 4 Cu at 2.40 to 2.45 Å and 5 Mg at 2.58 to 2.75 Å.", "The remaining notes are on the crystal's structure and ground state.", "In r²SCAN, a gap as narrow as this crystal's is often half the real one, or less."]}, "run_times": {"this_property": ["Our DFT code, r²SCAN single point (12 atoms, 54 k-points): 8 s on 4 vCPUs (AMD EPYC).", "Our DFT code, HSE06 single point with band energies (12 atoms, 108 k-points, bands at 3 k-points): 89 s on 16 vCPUs (AMD EPYC).", "Our DFT code, r²SCAN single point with band energies (12 atoms, 108 k-points, bands at 4 k-points): 9 s on 4 vCPUs (AMD EPYC).", "Our DFT code, r²SCAN DFPT Γ-point phonons, permittivity and Born charges with their ground state (12 atoms, 128 k-points, 432-point k-mesh for the density and further k-points of its own for the field's response): 1.9 min on 16 vCPUs (AMD EPYC).", "pydefect, finite-size charge corrections, 5 runs: 2 to 3 s each on 4 vCPUs (AMD EPYC), summing to 14 s.", "Its runs, timed or not, include those on the perfect crystal, and any on an element, but not those behind its hull of competing phases."]}}